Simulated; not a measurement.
{"material": "amorphous SiO₂/largely crystalline HfO₂ with an oxide layer of 50% Ca and 50% Po", "family": "dipole layers between amorphous silica and largely crystalline hafnia", "design": {"dopant": "Ca", "codopant": "Po", "share": 50}, "added_cations_1e14_per_cm2": {"Ca": 3.63, "Po": 3.63}, "method": "Learned potentials made this structure. NEP89 quenched the two films, and PET-MAD relaxed them, and then, with every mass set to 25 u, melted the middle of the stack at 5000 K, held it at 3200 K for 4.5 ps, cooled it to 1400 K in 9 ps and then to 100 K, and relaxed it. r²SCAN at 500 eV (PAW, Γ point, dipole correction) then relaxed it for up to 12 steps, towards 0.12 eV/Å. Atoms tagged 0 stayed where the potentials put them, and those tagged 2 moved as one body. The undoped stacks' and crystalline oxides' values were calculated beforehand in the DFT code, with the same PAW files. A threshold shift is the vacuum step of a blank, which is the same stack with a layer of HfO₂, less this stack's.", "check_against_measurements": "This method missed its check: for six elements, differences between mean shifts were 0.32 V off, where 0.25 was allowed and predicting no change gives 0.44. That supports a large change's direction, and not its size. The other quantities are unchecked. No measured shift was compared for Ca. No measured shift was compared for Po.", "limits": "There is no silicon channel, gate metal or fixed charge, and the layer was put at the interface by hand. The potentials have no explicit long-range electrostatics. PET-MAD's energies favour large dipoles more than r²SCAN's do, so it probably exaggerates differences between layers. The slab's free faces can set its gap. The melt's height is fixed by an assumed volume for each oxide, which the added thickness mostly repeats.", "note": "This is one small glass. Its step scatters from glass to glass by 0.6 to 1.2 V, depending on the layer, so only the mean of many is a prediction. A state's shares are as the DFT code divides it among the atoms, and another division would give other shares.", "zero_of_the_shifts": "The blank only adds HfO₂ to HfO₂, which should shift nothing, yet its vacuum step lies 0.26 ± 0.05 V from that of the stack with no layer, for an unknown cause. So the zero of these shifts is unsure by about that much, and those from the blank were mostly more negative than the measured ones.", "threshold_shift_of_all_cells_V": {"mean": -0.968, "standard_error": 0.074, "cells": 127, "mean_from_the_stack_with_no_layer": -0.707}, "r2SCAN": {"vacuum_step_hafnia_less_silica_eV": 0.534, "slab_gap_eV": 2.601, "highest_filled_state_shares": {"Si": 0.0, "O": 0.95, "Hf": 0.04, "Po": 0.0, "Ca": 0.0}, "lowest_empty_state_shares": {"Si": 0.03, "O": 0.48, "Hf": 0.02, "Po": 0.46, "Ca": 0.01}, "threshold_shift_V": -1.155, "largest_force_left_eV_per_angstrom": 0.102, "dopants": {"Ca": {"effective_coordination_number": 5.35, "oxygen_bond_angstrom": 2.378, "share_of_its_oxygens_on_Si": 0.21, "share_of_its_oxygens_on_Hf": 0.79}, "Po": {"effective_coordination_number": 3.47, "oxygen_bond_angstrom": 2.061, "share_of_its_oxygens_on_Si": 0.43, "share_of_its_oxygens_on_Hf": 0.5}}, "Si_O_Si_bridges": 43, "oxygens_on_one_Si": 10, "O_O_bonds": 0}, "structure_from_the_learned_potentials": {"cell_angstrom": [10.5, 10.5, 29.0], "elements": "Si O O Si Si O O O O Si O O O Si O Si O Si O O O O Si O Si Si Si Si O O Si O O O Si Si Si Si O O O O Si O O O Si O O O O O O O O Si O O O O O O O O O Si O Si O Si O Si O O O Hf O O Hf O Hf Hf Hf O O Hf Hf O Hf O O O Hf O Hf O O O O O Hf Hf O O Hf O Hf O O O O O O Hf Hf O O Hf O O O O O Hf O Hf O O O Hf O Hf O O O Hf Hf O O Hf O O O O O O Po Ca Ca O Ca O O O Po O Po Po O O O O Ca O", "tags": "01111010111010101101110001110011001101001000010100111111110111100010000121221121212121122221121111212221221111211112212212112222221221121211212111111111111111111111", "positions_angstrom": [[6.169, 8.598, 8.397], [0.529, 10.462, 11.724], [8.085, 4.327, 11.131], [9.687, 10.053, 10.897], [6.207, 2.363, 13.693], [3.147, 6.063, 6.638], [2.278, 4.969, 10.929], [7.966, 6.501, 5.895], [5.567, 8.05, 9.822], [7.261, 9.795, 12.985], [0.019, 2.071, 15.488], [3.481, 0.656, 8.058], [6.096, 3.548, 12.621], [1.668, 5.991, 7.328], [5.644, 8.037, 16.427], [1.436, 3.488, 6.029], [2.062, 4.079, 13.63], [0.976, 10.244, 13.275], [7.749, 8.847, 8.589], [9.407, 9.722, 16.642], [4.908, 1.362, 10.079], [1.409, 7.329, 11.458], [9.06, 3.06, 6.375], [9.16, 4.525, 7.019], [2.323, 1.757, 8.246], [9.686, 4.188, 10.746], [6.451, 4.494, 11.364], [1.368, 6.186, 10.318], [2.502, 4.258, 5.016], [5.231, 5.897, 5.238], [8.78, 7.844, 9.325], [6.6, 0.881, 13.012], [0.892, 1.212, 8.767], [1.892, 6.64, 8.808], [6.433, 7.524, 11.109], [7.192, 4.366, 15.772], [6.396, 6.218, 6.382], [1.648, 7.269, 13.089], [6.425, 4.864, 7.319], [9.197, 1.808, 7.408], [7.218, 2.959, 14.804], [5.918, 7.503, 7.238], [6.14, 3.351, 6.742], [2.119, 2.193, 6.693], [5.834, 2.175, 7.812], [3.036, 2.945, 9.118], [3.899, 4.96, 5.666], [3.091, 6.54, 13.305], [10.445, 3.09, 5.434], [4.702, 3.563, 5.993], [0.278, 3.564, 11.863], [2.043, 0.918, 13.731], [10.331, 5.613, 10.316], [9.753, 3.199, 9.495], [6.025, 6.042, 11.633], [4.142, 2.817, 10.307], [5.33, 3.937, 10.284], [9.143, 0.717, 9.914], [7.493, 2.953, 5.86], [3.163, 2.733, 11.655], [7.958, 7.269, 10.608], [9.968, 8.744, 9.968], [1.893, 8.893, 13.411], [9.209, 6.753, 8.226], [0.376, 6.528, 6.408], [5.028, 0.92, 8.476], [0.335, 5.99, 18.106], [9.854, 1.72, 8.891], [5.696, 10.062, 7.976], [9.309, 6.097, 6.778], [1.32, 4.409, 7.389], [1.934, 3.826, 12.04], [7.36, 10.138, 22.166], [7.697, 0.867, 18.11], [2.106, 2.402, 23.932], [5.61, 3.774, 22.456], [2.726, 7.01, 15.864], [8.701, 4.357, 16.423], [3.862, 6.358, 23.559], [4.433, 9.787, 14.716], [2.11, 3.772, 22.459], [3.71, 8.642, 16.243], [9.109, 9.024, 22.459], [3.746, 8.66, 18.278], [5.612, 5.212, 23.983], [7.405, 2.084, 19.828], [0.332, 7.287, 19.84], [7.358, 7.612, 21.975], [0.362, 6.359, 23.559], [0.357, 7.611, 21.975], [9.109, 7.654, 23.932], [7.591, 8.676, 18.276], [2.1, 10.019, 18.75], [5.611, 10.462, 23.982], [2.102, 4.784, 18.549], [2.122, 0.977, 20.228], [7.35, 3.657, 18.598], [4.68, 2.053, 14.226], [2.107, 7.652, 23.934], [9.044, 6.203, 19.935], [2.109, 9.023, 22.46], [7.361, 6.359, 23.558], [3.854, 7.611, 21.976], [7.338, 6.153, 17.943], [0.36, 1.11, 23.557], [0.36, 10.137, 22.169], [0.406, 2.15, 19.884], [5.679, 6.191, 19.957], [2.071, 3.556, 20.277], [9.234, 3.53, 20.285], [0.356, 2.361, 21.973], [0.4, 3.451, 18.273], [5.782, 4.282, 16.538], [9.163, 4.679, 18.527], [7.328, 7.402, 19.857], [9.11, 10.462, 23.982], [3.853, 2.361, 21.973], [5.479, 4.657, 18.565], [0.361, 4.888, 22.17], [2.11, 10.461, 23.983], [2.16, 8.728, 20.346], [5.607, 2.404, 23.928], [3.839, 5.939, 18.261], [3.911, 7.334, 19.841], [2.112, 5.211, 23.984], [3.86, 1.11, 23.557], [9.107, 2.404, 23.928], [3.86, 4.887, 22.169], [5.607, 7.653, 23.931], [9.11, 3.775, 22.457], [2.067, 4.381, 16.255], [7.36, 1.11, 23.555], [3.859, 10.137, 22.169], [9.17, 0.995, 20.183], [0.468, 0.764, 18.31], [5.609, 9.025, 22.458], [3.879, 2.069, 19.834], [7.355, 2.363, 21.972], [5.662, 1.08, 19.97], [9.202, 10.069, 18.713], [9.111, 5.212, 23.982], [9.103, 8.745, 20.341], [7.361, 4.89, 22.167], [2.098, 9.77, 16.513], [3.755, 3.432, 18.316], [3.606, 0.797, 18.16], [8.964, 0.762, 15.461], [0.078, 4.352, 15.062], [0.51, 8.182, 16.058], [8.518, 9.863, 11.982], [5.714, 10.076, 18.419], [6.267, 8.692, 12.263], [0.513, 6.699, 14.071], [10.251, 10.074, 14.267], [3.971, 0.4, 13.174], [7.137, 5.804, 14.966], [3.418, 5.25, 14.954], [7.528, 7.474, 16.33], [5.461, 3.547, 20.316], [0.401, 8.678, 18.416], [7.592, 9.454, 14.493], [2.083, 6.227, 20.025], [1.977, 1.79, 16.566], [5.619, 8.678, 20.3]]}, "structure_after_r2SCAN": {"cell_angstrom": [10.5, 10.5, 29.0], "elements": "Si O O Si Si O O O O Si O O O Si O Si O Si O O O O Si O Si Si Si Si O O Si O O O Si Si Si Si O O O O Si O O O Si O O O O O O O O Si O O O O O O O O O Si O Si O Si O Si O O O Hf O O Hf O Hf Hf Hf O O Hf Hf O Hf O O O Hf O Hf O O O O O Hf Hf O O Hf O Hf O O O O O O Hf Hf O O Hf O O O O O Hf O Hf O O O Hf O Hf O O O Hf Hf O O Hf O O O O O O Po Ca Ca O Ca O O O Po O Po Po O O O O Ca O", "tags": "01111010111010101101110001110011001101001000010100111111110111100010000121221121212121122221121111212221221111211112212212112222221221121211212111111111111111111111", "positions_angstrom": [[6.169, 8.598, 8.397], [0.658, 10.41, 11.64], [8.13, 4.308, 11.107], [9.78, 10.02, 10.871], [6.347, 2.246, 13.597], [3.147, 6.063, 6.638], [2.313, 4.932, 10.867], [7.966, 6.501, 5.895], [5.59, 8.019, 9.816], [7.386, 9.707, 12.969], [0.159, 1.908, 15.53], [3.481, 0.656, 8.058], [6.16, 3.459, 12.556], [1.668, 5.991, 7.328], [5.86, 7.815, 16.22], [1.436, 3.488, 6.029], [2.18, 4.044, 13.547], [1.069, 10.194, 13.222], [7.749, 8.847, 8.589], [9.717, 9.462, 16.509], [4.929, 1.349, 10.071], [1.491, 7.298, 11.449], [9.06, 3.06, 6.375], [9.16, 4.525, 7.019], [2.323, 1.757, 8.246], [9.727, 4.178, 10.732], [6.501, 4.457, 11.342], [1.402, 6.17, 10.316], [2.502, 4.258, 5.016], [5.231, 5.897, 5.238], [8.797, 7.854, 9.314], [6.75, 0.789, 12.913], [0.892, 1.212, 8.767], [1.892, 6.64, 8.808], [6.473, 7.487, 11.101], [7.424, 4.231, 15.613], [6.396, 6.218, 6.382], [1.804, 7.215, 13.074], [6.425, 4.864, 7.319], [9.197, 1.808, 7.408], [7.425, 2.817, 14.648], [5.918, 7.503, 7.238], [6.14, 3.351, 6.742], [2.119, 2.193, 6.693], [5.834, 2.175, 7.812], [3.083, 2.949, 9.07], [3.899, 4.96, 5.666], [3.257, 6.494, 13.247], [10.445, 3.09, 5.434], [4.702, 3.563, 5.993], [0.325, 3.528, 11.823], [2.179, 0.845, 13.681], [10.364, 5.607, 10.318], [9.775, 3.21, 9.46], [6.073, 5.999, 11.62], [4.177, 2.817, 10.274], [5.371, 3.927, 10.248], [9.182, 0.712, 9.935], [7.493, 2.953, 5.86], [3.191, 2.692, 11.59], [7.991, 7.243, 10.58], [10.025, 8.737, 9.888], [2.013, 8.853, 13.356], [9.209, 6.753, 8.226], [0.376, 6.528, 6.408], [5.028, 0.92, 8.476], [0.599, 5.791, 17.902], [9.854, 1.72, 8.891], [5.696, 10.062, 7.976], [9.309, 6.097, 6.778], [1.32, 4.409, 7.389], [1.982, 3.788, 11.978], [7.662, 9.858, 22.028], [8.079, 0.683, 17.85], [2.409, 2.122, 23.794], [5.913, 3.494, 22.319], [2.966, 6.816, 15.808], [8.924, 4.192, 16.275], [4.164, 6.077, 23.422], [4.59, 9.735, 14.641], [2.412, 3.492, 22.321], [3.936, 8.478, 16.128], [9.412, 8.744, 22.321], [4.027, 8.432, 18.139], [5.915, 4.932, 23.845], [7.698, 1.871, 19.69], [0.604, 7.02, 19.734], [7.661, 7.332, 21.837], [0.664, 6.079, 23.422], [0.659, 7.331, 21.837], [9.412, 7.374, 23.795], [7.866, 8.466, 18.131], [2.395, 9.781, 18.656], [5.914, 10.182, 23.844], [2.398, 4.541, 18.418], [2.419, 0.723, 20.102], [7.634, 3.428, 18.424], [4.809, 1.94, 14.108], [2.409, 7.372, 23.797], [9.319, 5.937, 19.78], [2.411, 8.743, 22.323], [7.664, 6.079, 23.421], [4.157, 7.331, 21.838], [7.582, 5.971, 17.782], [0.662, 0.83, 23.419], [0.662, 9.857, 22.031], [0.689, 1.908, 19.755], [5.97, 5.926, 19.836], [2.367, 3.287, 20.127], [9.511, 3.269, 20.126], [0.658, 2.08, 21.835], [0.685, 3.234, 18.137], [6.008, 4.123, 16.371], [9.442, 4.445, 18.382], [7.597, 7.161, 19.726], [9.412, 10.182, 23.845], [4.156, 2.08, 21.836], [5.76, 4.426, 18.43], [0.664, 4.608, 22.032], [2.413, 10.181, 23.845], [2.48, 8.454, 20.213], [5.91, 2.124, 23.79], [4.127, 5.715, 18.126], [4.197, 7.087, 19.715], [2.415, 4.931, 23.846], [4.163, 0.83, 23.42], [9.41, 2.124, 23.791], [4.163, 4.607, 22.031], [5.91, 7.373, 23.793], [9.413, 3.494, 22.319], [2.367, 4.17, 16.139], [7.663, 0.83, 23.418], [4.162, 9.856, 22.031], [9.432, 0.733, 20.034], [0.757, 0.532, 18.193], [5.912, 8.744, 22.32], [4.179, 1.824, 19.698], [7.658, 2.083, 21.834], [5.988, 0.833, 19.777], [9.512, 9.798, 18.592], [9.414, 4.932, 23.845], [9.388, 8.467, 20.2], [7.663, 4.609, 22.029], [2.308, 9.541, 16.416], [4.052, 3.202, 18.192], [3.894, 0.558, 18.018], [9.112, 0.613, 15.574], [0.32, 4.138, 15.046], [0.778, 7.814, 16.142], [8.617, 9.724, 11.925], [5.994, 9.837, 18.259], [6.33, 8.649, 12.243], [0.698, 6.607, 14.061], [10.27, 10.126, 14.089], [4.066, 0.299, 13.124], [7.392, 5.656, 14.802], [3.614, 5.12, 14.842], [7.743, 7.304, 16.195], [5.788, 3.273, 20.164], [0.694, 8.453, 18.352], [7.682, 9.36, 14.474], [2.348, 5.964, 19.876], [2.166, 1.532, 16.47], [5.908, 8.421, 20.135]]}, "run_times": ["melt and quench of 2 cells with the learned potential PET-MAD, 64 runs (164 atoms): 1,978 to 8,835 s each on 4 vCPUs (AMD EPYC, Intel Xeon).", "r²SCAN relaxation, 127 runs (164 atoms): 495 to 2,556 s each on 16 vCPUs (AMD EPYC, Intel Xeon).", "HSE06 single point, 4 runs (164 atoms): 1,406 to 2,789 s each on 16 vCPUs (Intel Xeon)."]}